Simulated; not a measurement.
{"material": "amorphous Ga₀.₉Ta₀.₁O₁.₆ on GaN", "family": "amorphous insulators on GaN and silicon carbide", "design": {"channel": "GaN", "host": "Ga", "guest": "Ta", "share": 0.1, "nitrogen": 0}, "what": "one periodic stack of amorphous Ga₀.₉Ta₀.₁O₁.₆ and GaN(0001), with two interfaces", "formula": "Ga163Ta5H18N120O86", "method": "Quenched from the melt with the learned potential PET-MAD, and partly relaxed in r²SCAN with the channel's inner planes held. The barriers use this stack's line-up, HSE06 edges for the channel, and dielectric-dependent PBE0 edges for the vibrating glass. The channel is two mirrored halves, whose backs are capped with hydrogen and face each other across a gap.", "check_against_measurements": {"summary": "Barriers for holes were compared with 18 photoemission values from three groups, mostly of simple oxides on GaN. A change of insulator within one group's values was 0.63 eV off, against 1.03 eV for predicting no change, but among the metal oxides alone it was hardly better than predicting no change. Barriers for electrons failed the same check (1.6 eV off, no better than no change), and oxynitrides, the interface's own dipole and the other properties are unchecked.", "properties": {"barrier for holes": {"bar": "missed, with an error in a change of 0.63 eV, where 0.5 was allowed and predicting no change gives 1.03", "least_change_taken_as_resolved": "0.65 eV"}}, "failed": {"barrier for electrons": "an error in a change of 1.63 eV, against a bar of 0.50 and 1.60 for predicting no change"}}, "known_limit": "Against 12 measured cases on GaN and SiC, ten of this method's conduction edges were within about 0.8 eV, as often high as low. MgO's was about 3 eV too low, and that of an oxide of Al and Ti 1.5 eV too high. So a change in the barrier for electrons between insulators was no better than predicting none.", "caveats": ["By our own rule, a cell is partly crystallised if its cations' strongest Bragg peak is over half a perfect crystal's. Glassy ones have 0.15 to 0.4 of it, and some lie between.", "The hybrid's gaps of these glasses can miss those of real films by about 2 eV either way. Silica's is 9.9 eV against a measured 8.9 (Afanas'ev and Stesmans, 2000), and MgO's barriers on GaN are 2.3 eV for holes and 0.1 for electrons, against a measured 1.2 and 2.8 (Supardan and colleagues, 2019)."], "against_photoemission": "This very pair wasn't compared. In the check's Ga₂O₃ on GaN, the insulator's conduction edge over the channel's valence edge is 0.38 eV below one group's measured value, and the barrier for holes is within 0.1 eV of one group's measured value. This design may miss by another amount.", "quench_ps": 13.8, "partly_crystallised": false, "strongest_bragg_peak_of_the_cations": 0.231, "barriers_ev": {"electrons": 0.812, "holes": 1.034}, "r2scan_gap_at_one_k_point_ev": 2.1, "largest_force_left_ev_angstrom": 0.098, "structure_from_learned_potential": {"lattice_angstrom": [[9.567, 5.524, 0.0], [-9.567, 5.524, 0.0], [0.0, 0.0, 48.22]], "sites_fractional": [["Ga", 0.0022, 0.4967, 0.5832], ["Ga", 0.1665, 0.8301, 0.5831], ["Ga", 0.0011, 1.0, 0.5819], ["Ga", 0.1707, 0.33, 0.5817], ["Ga", 0.3316, 0.6632, 0.5819], ["Ga", 0.3309, 0.1595, 0.5799], ["Ga", 0.5006, 0.5002, 0.5814], ["Ga", 0.6702, 0.8338, 0.5793], ["Ga", 0.5008, 0.0002, 0.5816], ["Ga", 0.6652, 0.3329, 0.5833], ["Ga", 0.8384, 0.6683, 0.5826], ["Ga", 0.837, 0.1655, 0.5817], ["N", 0.1661, 0.6642, 0.5687], ["N", 0.3322, 0.9934, 0.5677], ["N", 0.1668, 0.1646, 0.5679], ["N", 0.3342, 0.4979, 0.5685], ["N", 0.4994, 0.8315, 0.569], ["N", 0.4988, 0.3313, 0.5687], ["N", 0.6693, 0.6645, 0.5684], ["N", 0.8373, 0.0015, 0.5671], ["N", 0.6702, 0.1692, 0.5694], ["N", 0.8341, 0.4977, 0.5699], ["N", 0.0017, 0.8337, 0.569], ["N", 0.0045, 0.3321, 0.5687], ["Ga", 0.1663, 0.6664, 0.5285], ["Ga", 0.3326, 0.9982, 0.5278], ["Ga", 0.1662, 0.1664, 0.5277], ["Ga", 0.3333, 0.4997, 0.528], ["Ga", 0.4993, 0.8331, 0.5282], ["Ga", 0.5002, 0.3332, 0.5281], ["Ga", 0.6674, 0.6661, 0.528], ["Ga", 0.8347, 0.001, 0.5275], ["Ga", 0.6675, 0.1675, 0.5285], ["Ga", 0.8336, 0.4995, 0.5289], ["Ga", 0.0004, 0.8334, 0.5284], ["Ga", 0.0007, 0.3335, 0.5283], ["N", 0.0, 0.5, 0.5147], ["N", 0.1667, 0.8333, 0.5147], ["N", 0.0, 0.0, 0.5147], ["N", 0.1667, 0.3333, 0.5147], ["N", 0.3333, 0.6667, 0.5147], ["N", 0.3333, 0.1667, 0.5147], ["N", 0.5, 0.5, 0.5147], ["N", 0.6667, 0.8333, 0.5147], ["N", 0.5, 0.0, 0.5147], ["N", 0.6667, 0.3333, 0.5147], ["N", 0.8333, 0.6667, 0.5147], ["N", 0.8333, 0.1667, 0.5147], ["Ga", 0.0, 0.5, 0.4741], ["Ga", 0.1667, 0.8333, 0.4741], ["Ga", 0.0, 0.0, 0.4741], ["Ga", 0.1667, 0.3333, 0.4741], ["Ga", 0.3333, 0.6667, 0.4741], ["Ga", 0.3333, 0.1667, 0.4741], ["Ga", 0.5, 0.5, 0.4741], ["Ga", 0.6667, 0.8333, 0.4741], ["Ga", 0.5, 0.0, 0.4741], ["Ga", 0.6667, 0.3333, 0.4741], ["Ga", 0.8333, 0.6667, 0.4741], ["Ga", 0.8333, 0.1667, 0.4741], ["N", 0.1667, 0.6667, 0.4609], ["N", 0.3333, 1.0, 0.4609], ["N", 0.1667, 0.1667, 0.4609], ["N", 0.3333, 0.5, 0.4609], ["N", 0.5, 0.8333, 0.4609], ["N", 0.5, 0.3333, 0.4609], ["N", 0.6667, 0.6667, 0.4609], ["N", 0.8333, 1.0, 0.4609], ["N", 0.6667, 0.1667, 0.4609], ["N", 0.8333, 0.5, 0.4609], ["N", 0.0, 0.8333, 0.4609], ["N", 1.0, 0.3333, 0.4609], ["Ga", 0.1667, 0.6667, 0.4203], ["Ga", 0.3333, 1.0, 0.4203], ["Ga", 0.1667, 0.1667, 0.4203], ["Ga", 0.3333, 0.5, 0.4203], ["Ga", 0.5, 0.8333, 0.4203], ["Ga", 0.5, 0.3333, 0.4203], ["Ga", 0.6667, 0.6667, 0.4203], ["Ga", 0.8333, 1.0, 0.4203], ["Ga", 0.6667, 0.1667, 0.4203], ["Ga", 0.8333, 0.5, 0.4203], ["Ga", 0.0, 0.8333, 0.4203], ["Ga", 1.0, 0.3333, 0.4203], ["N", 0.0, 0.5, 0.407], ["N", 0.1667, 0.8333, 0.407], ["N", 0.0, 0.0, 0.407], ["N", 0.1667, 0.3333, 0.407], ["N", 0.3333, 0.6667, 0.407], ["N", 0.3333, 0.1667, 0.407], ["N", 0.5, 0.5, 0.407], ["N", 0.6667, 0.8333, 0.407], ["N", 0.5, 0.0, 0.407], ["N", 0.6667, 0.3333, 0.407], ["N", 0.8333, 0.6667, 0.407], ["N", 0.8333, 0.1667, 0.407], ["Ga", 0.0, 0.5, 0.3664], ["Ga", 0.1667, 0.8333, 0.3664], ["Ga", 0.0, 0.0, 0.3664], ["Ga", 0.1667, 0.3333, 0.3664], ["Ga", 0.3333, 0.6667, 0.3664], ["Ga", 0.3333, 0.1667, 0.3664], ["Ga", 0.5, 0.5, 0.3664], ["Ga", 0.6667, 0.8333, 0.3664], ["Ga", 0.5, 0.0, 0.3664], ["Ga", 0.6667, 0.3333, 0.3664], ["Ga", 0.8333, 0.6667, 0.3664], ["Ga", 0.8333, 0.1667, 0.3664], ["N", 0.1667, 0.6667, 0.3531], ["N", 0.3333, 1.0, 0.3531], ["N", 0.1667, 0.1667, 0.3531], ["N", 0.3333, 0.5, 0.3531], ["N", 0.5, 0.8333, 0.3531], ["N", 0.5, 0.3333, 0.3531], ["N", 0.6667, 0.6667, 0.3531], ["N", 0.8333, 1.0, 0.3531], ["N", 0.6667, 0.1667, 0.3531], ["N", 0.8333, 0.5, 0.3531], ["N", 0.0, 0.8333, 0.3531], ["N", 1.0, 0.3333, 0.3531], ["H", 0.3333, 1.0, 0.332], ["H", 0.1667, 0.1667, 0.332], ["H", 0.3333, 0.5, 0.332], ["H", 0.5, 0.8333, 0.332], ["H", 0.6667, 0.6667, 0.332], ["H", 0.6667, 0.1667, 0.332], ["H", 0.8333, 0.5, 0.332], ["H", 0.0, 0.8333, 0.332], ["H", 1.0, 0.3333, 0.332], ["Ga", 0.0051, 0.4993, 0.0002], ["Ga", 0.1687, 0.8308, 0.0], ["Ga", 0.0099, 0.0013, 0.0008], ["Ga", 0.167, 0.3337, 0.0004], ["Ga", 0.3371, 0.6679, 0.998], ["Ga", 0.3377, 0.1702, 0.0028], ["Ga", 0.501, 0.4987, 0.0019], ["Ga", 0.6737, 0.8351, 0.9981], ["Ga", 0.502, 0.0006, 0.0002], ["Ga", 0.6675, 0.3334, 0.002], ["Ga", 0.8391, 0.6681, 0.0001], ["Ga", 0.8341, 0.1655, 0.0014], ["N", 0.1707, 0.6668, 0.0135], ["N", 0.3338, 0.9986, 0.013], ["N", 0.1693, 0.1692, 0.0144], ["N", 0.3342, 0.5009, 0.0129], ["N", 0.5071, 0.8346, 0.0119], ["N", 0.5036, 0.3359, 0.0157], ["N", 0.6711, 0.669, 0.0126], ["N", 0.8388, 0.9984, 0.0124], ["N", 0.6675, 0.1659, 0.0139], ["N", 0.8379, 0.5013, 0.0127], ["N", 0.0036, 0.8325, 0.0137], ["N", 0.0001, 0.332, 0.0141], ["Ga", 0.1675, 0.6667, 0.0536], ["Ga", 0.3332, 0.9993, 0.0538], ["Ga", 0.1667, 0.1673, 0.0544], ["Ga", 0.333, 0.5004, 0.0535], ["Ga", 0.5009, 0.8329, 0.053], ["Ga", 0.5005, 0.334, 0.0551], ["Ga", 0.6676, 0.6676, 0.0536], ["Ga", 0.8338, 0.9992, 0.0535], ["Ga", 0.6665, 0.1663, 0.0542], ["Ga", 0.8345, 0.5005, 0.0537], ["Ga", 0.0007, 0.8331, 0.054], ["Ga", 0.0002, 0.3334, 0.0541], ["N", 0.0, 0.5, 0.0671], ["N", 0.1667, 0.8333, 0.0671], ["N", 0.0, 0.0, 0.0671], ["N", 0.1667, 0.3333, 0.0671], ["N", 0.3333, 0.6667, 0.0671], ["N", 0.3333, 0.1667, 0.0671], ["N", 0.5, 0.5, 0.0671], ["N", 0.6667, 0.8333, 0.0671], ["N", 0.5, 0.0, 0.0671], ["N", 0.6667, 0.3333, 0.0671], ["N", 0.8333, 0.6667, 0.0671], ["N", 0.8333, 0.1667, 0.0671], ["Ga", 0.0, 0.5, 0.1077], ["Ga", 0.1667, 0.8333, 0.1077], ["Ga", 0.0, 0.0, 0.1077], ["Ga", 0.1667, 0.3333, 0.1077], ["Ga", 0.3333, 0.6667, 0.1077], ["Ga", 0.3333, 0.1667, 0.1077], ["Ga", 0.5, 0.5, 0.1077], ["Ga", 0.6667, 0.8333, 0.1077], ["Ga", 0.5, 0.0, 0.1077], ["Ga", 0.6667, 0.3333, 0.1077], ["Ga", 0.8333, 0.6667, 0.1077], ["Ga", 0.8333, 0.1667, 0.1077], ["N", 0.1667, 0.6667, 0.121], ["N", 0.3333, 1.0, 0.121], ["N", 0.1667, 0.1667, 0.121], ["N", 0.3333, 0.5, 0.121], ["N", 0.5, 0.8333, 0.121], ["N", 0.5, 0.3333, 0.121], ["N", 0.6667, 0.6667, 0.121], ["N", 0.8333, 1.0, 0.121], ["N", 0.6667, 0.1667, 0.121], ["N", 0.8333, 0.5, 0.121], ["N", 0.0, 0.8333, 0.121], ["N", 1.0, 0.3333, 0.121], ["Ga", 0.1667, 0.6667, 0.1616], ["Ga", 0.3333, 1.0, 0.1616], ["Ga", 0.1667, 0.1667, 0.1616], ["Ga", 0.3333, 0.5, 0.1616], ["Ga", 0.5, 0.8333, 0.1616], ["Ga", 0.5, 0.3333, 0.1616], ["Ga", 0.6667, 0.6667, 0.1616], ["Ga", 0.8333, 1.0, 0.1616], ["Ga", 0.6667, 0.1667, 0.1616], ["Ga", 0.8333, 0.5, 0.1616], ["Ga", 0.0, 0.8333, 0.1616], ["Ga", 1.0, 0.3333, 0.1616], ["N", 0.0, 0.5, 0.1749], ["N", 0.1667, 0.8333, 0.1749], ["N", 0.0, 0.0, 0.1749], ["N", 0.1667, 0.3333, 0.1749], ["N", 0.3333, 0.6667, 0.1749], ["N", 0.3333, 0.1667, 0.1749], ["N", 0.5, 0.5, 0.1749], ["N", 0.6667, 0.8333, 0.1749], ["N", 0.5, 0.0, 0.1749], ["N", 0.6667, 0.3333, 0.1749], ["N", 0.8333, 0.6667, 0.1749], ["N", 0.8333, 0.1667, 0.1749], ["Ga", 0.0, 0.5, 0.2154], ["Ga", 0.1667, 0.8333, 0.2154], ["Ga", 0.0, 0.0, 0.2154], ["Ga", 0.1667, 0.3333, 0.2154], ["Ga", 0.3333, 0.6667, 0.2154], ["Ga", 0.3333, 0.1667, 0.2154], ["Ga", 0.5, 0.5, 0.2154], ["Ga", 0.6667, 0.8333, 0.2154], ["Ga", 0.5, 0.0, 0.2154], ["Ga", 0.6667, 0.3333, 0.2154], ["Ga", 0.8333, 0.6667, 0.2154], ["Ga", 0.8333, 0.1667, 0.2154], ["N", 0.1667, 0.6667, 0.2287], ["N", 0.3333, 1.0, 0.2287], ["N", 0.1667, 0.1667, 0.2287], ["N", 0.3333, 0.5, 0.2287], ["N", 0.5, 0.8333, 0.2287], ["N", 0.5, 0.3333, 0.2287], ["N", 0.6667, 0.6667, 0.2287], ["N", 0.8333, 1.0, 0.2287], ["N", 0.6667, 0.1667, 0.2287], ["N", 0.8333, 0.5, 0.2287], ["N", 0.0, 0.8333, 0.2287], ["N", 1.0, 0.3333, 0.2287], ["H", 0.3333, 1.0, 0.2499], ["H", 0.1667, 0.1667, 0.2499], ["H", 0.3333, 0.5, 0.2499], ["H", 0.5, 0.8333, 0.2499], ["H", 0.6667, 0.6667, 0.2499], ["H", 0.6667, 0.1667, 0.2499], ["H", 0.8333, 0.5, 0.2499], ["H", 0.0, 0.8333, 0.2499], ["H", 1.0, 0.3333, 0.2499], ["Ta", 0.5024, 0.3302, 0.9416], ["Ga", 0.5153, 0.26, 0.7504], ["O", 0.4422, 0.3267, 0.7188], ["O", 0.9349, 0.0345, 0.7181], ["O", 0.6416, 0.7263, 0.7104], ["O", 0.1569, 0.3077, 0.7084], ["Ga", 0.2437, 0.4947, 0.6982], ["Ga", 0.952, 0.1148, 0.7552], ["O", 0.1236, 0.9888, 0.6672], ["O", 0.5383, 0.2138, 0.9164], ["O", 0.2125, 0.0983, 0.8702], ["O", 0.3502, 0.7084, 0.865], ["O", 0.6613, 0.5293, 0.6734], ["O", 0.5049, 0.5199, 0.6203], ["Ga", 0.2343, 0.9514, 0.7458], ["O", 0.142, 0.797, 0.9614], ["Ga", 0.504, 0.9476, 0.6508], ["Ga", 0.9095, 0.4888, 0.8408], ["O", 0.5205, 0.5064, 0.9636], ["O", 0.0282, 0.49, 0.9622], ["O", 0.3418, 0.7963, 0.6623], ["Ga", 0.4431, 0.7403, 0.8298], ["Ga", 0.4707, 0.4027, 0.6847], ["O", 0.6416, 0.2421, 0.7286], ["O", 0.4967, 0.0104, 0.9621], ["O", 0.8485, 0.8397, 0.6614], ["O", 0.9997, 0.6358, 0.8178], ["O", 0.7066, 0.8365, 0.9574], ["O", 0.8299, 0.1589, 0.9634], ["O", 0.5641, 0.7938, 0.7679], ["O", 0.6419, 0.5557, 0.8224], ["O", 0.1325, 0.2306, 0.7678], ["O", 0.3224, 0.2676, 0.8256], ["O", 0.0109, 0.0059, 0.6208], ["Ga", 0.8062, 0.0156, 0.938], ["O", 0.6684, 0.0076, 0.9154], ["Ga", 0.4742, 0.1851, 0.6388], ["O", 0.1372, 0.7917, 0.6206], ["O", 0.6757, 0.9744, 0.663], ["O", 0.9827, 0.1271, 0.9244], ["Ga", 0.0117, 0.8124, 0.6454], ["O", 0.1874, 0.075, 0.7306], ["Ga", 0.9834, 0.3104, 0.9443], ["O", 0.0145, 0.4767, 0.6208], ["Ga", 0.96, 0.1974, 0.7012], ["O", 0.8378, 0.5199, 0.8753], ["O", 0.4064, 0.0521, 0.7622], ["Ta", 0.5404, 0.6567, 0.7426], ["Ga", 0.3402, 0.816, 0.7007], ["O", 0.213, 0.3792, 0.8817], ["O", 0.4892, 0.3881, 0.8693], ["O", 0.3659, 0.5437, 0.8304], ["O", 0.8353, 0.663, 0.6214], ["O", 0.3121, 0.6363, 0.6199], ["Ga", 0.2666, 0.2814, 0.7363], ["O", 0.0609, 0.5033, 0.8607], ["O", 0.6344, 0.0644, 0.793], ["Ga", 0.042, 0.6697, 0.7058], ["Ga", 0.3005, 0.0835, 0.8384], ["Ga", 0.4378, 0.9746, 0.7931], ["O", 0.5123, 0.9351, 0.7134], ["O", 0.1216, 0.8252, 0.772], ["Ga", 0.1603, 0.6469, 0.6426], ["O", 0.14, 0.3121, 0.9623], ["O", 0.359, 0.8051, 0.8077], ["Ga", 0.653, 0.2281, 0.809], ["Ga", 0.2522, 0.7833, 0.8811], ["O", 0.4632, 0.106, 0.8228], ["Ga", 0.7398, 0.7468, 0.8396], ["Ga", 0.6673, 0.5228, 0.6349], ["Ga", 0.7699, 0.7093, 0.6903], ["O", 0.1881, 0.8657, 0.8567], ["O", 0.6384, 0.8274, 0.8251], ["Ga", 0.6189, 0.112, 0.7003], ["O", 0.8455, 0.7231, 0.7897], ["Ga", 0.3008, 0.2818, 0.883], ["O", 0.6316, 0.3452, 0.622], ["Ga", 0.2332, 0.1914, 0.7923], ["Ga", 0.1742, 0.6566, 0.9464], ["Ga", 0.6756, 0.6557, 0.9466], ["Ga", 0.1865, 0.1414, 0.6418], ["Ga", 0.4599, 0.4443, 0.8342], ["O", 0.8129, 0.2343, 0.6927], ["O", 0.1534, 0.4761, 0.6616], ["O", 0.5148, 0.1062, 0.6693], ["O", 0.036, 0.6771, 0.6667], ["Ga", 0.6917, 0.932, 0.7911], ["O", 0.5052, 0.035, 0.6187], ["O", 0.8484, 0.6922, 0.9608], ["O", 0.9965, 0.8507, 0.9075], ["O", 0.3493, 0.2099, 0.9659], ["Ta", 0.8255, 0.9863, 0.643], ["O", 0.6108, 0.5539, 0.7582], ["Ga", 0.3377, 0.5027, 0.6387], ["O", 0.3128, 0.2601, 0.9204], ["O", 0.203, 0.8533, 0.7137], ["Ta", 0.5252, 0.0397, 0.9249], ["O", 0.3799, 0.2835, 0.7682], ["O", 0.913, 0.5271, 0.7265], ["O", 0.3087, 0.1212, 0.6171], ["O", 0.9187, 0.2477, 0.7402], ["O", 0.9365, 0.8447, 0.8413], ["O", 0.8708, 0.0005, 0.7838], ["O", 0.3673, 0.9129, 0.9069], ["O", 0.3784, 0.2664, 0.6586], ["Ga", 0.2336, 0.513, 0.8592], ["Ta", 0.023, 0.8023, 0.8044], ["Ga", 0.0153, 0.8355, 0.9438], ["O", 0.9374, 0.7749, 0.7083], ["Ga", 0.1515, 0.1719, 0.9425], ["O", 0.1298, 0.6536, 0.9089], ["O", 0.7058, 0.8701, 0.6159], ["O", 0.9877, 0.1647, 0.6629], ["O", 0.6367, 0.3334, 0.9649], ["O", 0.3968, 0.5178, 0.6755], ["Ga", 0.7033, 0.5378, 0.7872], ["Ga", 0.8377, 0.3445, 0.7258], ["Ga", 0.0227, 0.3246, 0.6386], ["O", 0.6557, 0.3523, 0.7821], ["O", 0.06, 0.001, 0.9632], ["O", 0.2088, 0.6324, 0.7092], ["O", 0.1897, 0.3214, 0.6221], ["O", 0.631, 0.5119, 0.9203], ["O", 0.3581, 0.5241, 0.7338], ["O", 0.6827, 0.688, 0.8742], ["Ga", 0.0535, 0.9693, 0.7036], ["O", 0.335, 0.6835, 0.9607], ["O", 0.904, 0.3388, 0.9147], ["Ga", 0.0582, 0.9081, 0.8728], ["Ga", 0.9723, 0.4916, 0.895], ["Ga", 0.6718, 0.5245, 0.8825], ["O", 0.791, 0.3135, 0.8326], ["O", 0.8705, 0.166, 0.6195], ["O", 0.1679, 0.0142, 0.8093]]}, "structure_after_r2scan": {"lattice_angstrom": [[9.567, 5.524, 0.0], [-9.567, 5.524, 0.0], [0.0, 0.0, 48.22]], "sites_fractional": [["Ga", 0.9992, 0.4969, 0.5827], ["Ga", 0.1632, 0.8299, 0.583], ["Ga", 0.9981, 0.9995, 0.582], ["Ga", 0.1675, 0.3297, 0.5816], ["Ga", 0.3286, 0.6633, 0.5819], ["Ga", 0.3281, 0.1593, 0.5798], ["Ga", 0.4974, 0.5001, 0.5813], ["Ga", 0.6677, 0.8339, 0.5792], ["Ga", 0.4979, 0.9999, 0.5816], ["Ga", 0.6624, 0.3328, 0.5834], ["Ga", 0.8349, 0.6678, 0.5825], ["Ga", 0.8342, 0.1653, 0.5813], ["N", 0.1636, 0.6644, 0.5686], ["N", 0.3296, 0.9935, 0.5677], ["N", 0.1641, 0.1645, 0.568], ["N", 0.3312, 0.4977, 0.5684], ["N", 0.4969, 0.8316, 0.569], ["N", 0.4963, 0.3312, 0.5687], ["N", 0.6664, 0.6646, 0.5683], ["N", 0.8351, 0.0014, 0.567], ["N", 0.6674, 0.1691, 0.5694], ["N", 0.831, 0.4975, 0.5698], ["N", 0.9987, 0.8334, 0.5689], ["N", 0.0021, 0.3321, 0.5686], ["Ga", 0.1661, 0.6666, 0.5284], ["Ga", 0.3323, 0.9982, 0.5278], ["Ga", 0.1658, 0.1664, 0.5278], ["Ga", 0.3329, 0.4997, 0.528], ["Ga", 0.499, 0.8332, 0.5282], ["Ga", 0.5, 0.3332, 0.5282], ["Ga", 0.6671, 0.6662, 0.528], ["Ga", 0.8346, 0.0009, 0.5274], ["Ga", 0.6671, 0.1676, 0.5285], ["Ga", 0.8331, 0.4995, 0.5288], ["Ga", 0.0001, 0.8335, 0.5284], ["Ga", 0.0006, 0.3336, 0.5283], ["N", 0.0, 0.5, 0.5147], ["N", 0.1667, 0.8333, 0.5147], ["N", 0.0, 0.0, 0.5147], ["N", 0.1667, 0.3333, 0.5147], ["N", 0.3333, 0.6667, 0.5147], ["N", 0.3333, 0.1667, 0.5147], ["N", 0.5, 0.5, 0.5147], ["N", 0.6667, 0.8333, 0.5147], ["N", 0.5, 0.0, 0.5147], ["N", 0.6667, 0.3333, 0.5147], ["N", 0.8333, 0.6667, 0.5147], ["N", 0.8333, 0.1667, 0.5147], ["Ga", 0.0, 0.5, 0.4741], ["Ga", 0.1667, 0.8333, 0.4741], ["Ga", 0.0, 0.0, 0.4741], ["Ga", 0.1667, 0.3333, 0.4741], ["Ga", 0.3333, 0.6667, 0.4741], ["Ga", 0.3333, 0.1667, 0.4741], ["Ga", 0.5, 0.5, 0.4741], ["Ga", 0.6667, 0.8333, 0.4741], ["Ga", 0.5, 0.0, 0.4741], ["Ga", 0.6667, 0.3333, 0.4741], ["Ga", 0.8333, 0.6667, 0.4741], ["Ga", 0.8333, 0.1667, 0.4741], ["N", 0.1667, 0.6667, 0.4609], ["N", 0.3333, 1.0, 0.4609], ["N", 0.1667, 0.1667, 0.4609], ["N", 0.3333, 0.5, 0.4609], ["N", 0.5, 0.8333, 0.4609], ["N", 0.5, 0.3333, 0.4609], ["N", 0.6667, 0.6667, 0.4609], ["N", 0.8333, 1.0, 0.4609], ["N", 0.6667, 0.1667, 0.4609], ["N", 0.8333, 0.5, 0.4609], ["N", 0.0, 0.8333, 0.4609], ["N", 1.0, 0.3333, 0.4609], ["Ga", 0.1667, 0.6667, 0.4203], ["Ga", 0.3333, 1.0, 0.4203], ["Ga", 0.1667, 0.1667, 0.4203], ["Ga", 0.3333, 0.5, 0.4203], ["Ga", 0.5, 0.8333, 0.4203], ["Ga", 0.5, 0.3333, 0.4203], ["Ga", 0.6667, 0.6667, 0.4203], ["Ga", 0.8333, 1.0, 0.4203], ["Ga", 0.6667, 0.1667, 0.4203], ["Ga", 0.8333, 0.5, 0.4203], ["Ga", 0.0, 0.8333, 0.4203], ["Ga", 1.0, 0.3333, 0.4203], ["N", 0.0, 0.5, 0.407], ["N", 0.1667, 0.8333, 0.407], ["N", 0.0, 0.0, 0.407], ["N", 0.1667, 0.3333, 0.407], ["N", 0.3333, 0.6667, 0.407], ["N", 0.3333, 0.1667, 0.407], ["N", 0.5, 0.5, 0.407], ["N", 0.6667, 0.8333, 0.407], ["N", 0.5, 0.0, 0.407], ["N", 0.6667, 0.3333, 0.407], ["N", 0.8333, 0.6667, 0.407], ["N", 0.8333, 0.1667, 0.407], ["Ga", 0.0, 0.5, 0.3664], ["Ga", 0.1667, 0.8333, 0.3664], ["Ga", 0.0, 0.0, 0.3664], ["Ga", 0.1667, 0.3333, 0.3664], ["Ga", 0.3333, 0.6667, 0.3664], ["Ga", 0.3333, 0.1667, 0.3664], ["Ga", 0.5, 0.5, 0.3664], ["Ga", 0.6667, 0.8333, 0.3664], ["Ga", 0.5, 0.0, 0.3664], ["Ga", 0.6667, 0.3333, 0.3664], ["Ga", 0.8333, 0.6667, 0.3664], ["Ga", 0.8333, 0.1667, 0.3664], ["N", 0.1667, 0.6667, 0.3531], ["N", 0.3333, 1.0, 0.3531], ["N", 0.1667, 0.1667, 0.3531], ["N", 0.3333, 0.5, 0.3531], ["N", 0.5, 0.8333, 0.3531], ["N", 0.5, 0.3333, 0.3531], ["N", 0.6667, 0.6667, 0.3531], ["N", 0.8333, 1.0, 0.3531], ["N", 0.6667, 0.1667, 0.3531], ["N", 0.8333, 0.5, 0.3531], ["N", 0.0, 0.8333, 0.3531], ["N", 1.0, 0.3333, 0.3531], ["H", 0.3333, 1.0, 0.332], ["H", 0.1667, 0.1667, 0.332], ["H", 0.3333, 0.5, 0.332], ["H", 0.5, 0.8333, 0.332], ["H", 0.6667, 0.6667, 0.332], ["H", 0.6667, 0.1667, 0.332], ["H", 0.8333, 0.5, 0.332], ["H", 0.0, 0.8333, 0.332], ["H", 1.0, 0.3333, 0.332], ["Ga", 0.0038, 0.5003, 0.9999], ["Ga", 0.1668, 0.8321, 0.9998], ["Ga", 0.0081, 0.0027, 0.0009], ["Ga", 0.1658, 0.3355, 0.0005], ["Ga", 0.3352, 0.6695, 0.9976], ["Ga", 0.3362, 0.1717, 0.0024], ["Ga", 0.4994, 0.5001, 0.0018], ["Ga", 0.6727, 0.8369, 0.998], ["Ga", 0.5008, 0.002, 0.9999], ["Ga", 0.6655, 0.3343, 0.0017], ["Ga", 0.8372, 0.669, 0.9999], ["Ga", 0.8332, 0.1674, 0.0013], ["N", 0.1692, 0.6683, 0.0134], ["N", 0.3327, 0.0001, 0.0128], ["N", 0.1682, 0.1705, 0.0144], ["N", 0.3331, 0.5029, 0.0129], ["N", 0.5057, 0.8359, 0.0117], ["N", 0.5018, 0.337, 0.0156], ["N", 0.67, 0.6705, 0.0126], ["N", 0.8375, 0.0001, 0.0125], ["N", 0.6663, 0.1674, 0.0138], ["N", 0.8363, 0.5021, 0.0125], ["N", 0.002, 0.8336, 0.0136], ["N", 0.9991, 0.3336, 0.0141], ["Ga", 0.1673, 0.6668, 0.0535], ["Ga", 0.333, 0.9995, 0.0537], ["Ga", 0.1666, 0.1675, 0.0543], ["Ga", 0.3328, 0.5007, 0.0535], ["Ga", 0.5007, 0.8332, 0.0529], ["Ga", 0.5002, 0.334, 0.055], ["Ga", 0.6675, 0.6678, 0.0535], ["Ga", 0.8336, 0.9994, 0.0535], ["Ga", 0.6663, 0.1666, 0.0541], ["Ga", 0.8343, 0.5006, 0.0535], ["Ga", 0.0005, 0.8332, 0.054], ["Ga", 0.0001, 0.3337, 0.0541], ["N", 0.0, 0.5, 0.0671], ["N", 0.1667, 0.8333, 0.0671], ["N", 0.0, 0.0, 0.0671], ["N", 0.1667, 0.3333, 0.0671], ["N", 0.3333, 0.6667, 0.0671], ["N", 0.3333, 0.1667, 0.0671], ["N", 0.5, 0.5, 0.0671], ["N", 0.6667, 0.8333, 0.0671], ["N", 0.5, 0.0, 0.0671], ["N", 0.6667, 0.3333, 0.0671], ["N", 0.8333, 0.6667, 0.0671], ["N", 0.8333, 0.1667, 0.0671], ["Ga", 0.0, 0.5, 0.1077], ["Ga", 0.1667, 0.8333, 0.1077], ["Ga", 0.0, 0.0, 0.1077], ["Ga", 0.1667, 0.3333, 0.1077], ["Ga", 0.3333, 0.6667, 0.1077], ["Ga", 0.3333, 0.1667, 0.1077], ["Ga", 0.5, 0.5, 0.1077], ["Ga", 0.6667, 0.8333, 0.1077], ["Ga", 0.5, 0.0, 0.1077], ["Ga", 0.6667, 0.3333, 0.1077], ["Ga", 0.8333, 0.6667, 0.1077], ["Ga", 0.8333, 0.1667, 0.1077], ["N", 0.1667, 0.6667, 0.121], ["N", 0.3333, 1.0, 0.121], ["N", 0.1667, 0.1667, 0.121], ["N", 0.3333, 0.5, 0.121], ["N", 0.5, 0.8333, 0.121], ["N", 0.5, 0.3333, 0.121], ["N", 0.6667, 0.6667, 0.121], ["N", 0.8333, 1.0, 0.121], ["N", 0.6667, 0.1667, 0.121], ["N", 0.8333, 0.5, 0.121], ["N", 0.0, 0.8333, 0.121], ["N", 1.0, 0.3333, 0.121], ["Ga", 0.1667, 0.6667, 0.1616], ["Ga", 0.3333, 1.0, 0.1616], ["Ga", 0.1667, 0.1667, 0.1616], ["Ga", 0.3333, 0.5, 0.1616], ["Ga", 0.5, 0.8333, 0.1616], ["Ga", 0.5, 0.3333, 0.1616], ["Ga", 0.6667, 0.6667, 0.1616], ["Ga", 0.8333, 1.0, 0.1616], ["Ga", 0.6667, 0.1667, 0.1616], ["Ga", 0.8333, 0.5, 0.1616], ["Ga", 0.0, 0.8333, 0.1616], ["Ga", 1.0, 0.3333, 0.1616], ["N", 0.0, 0.5, 0.1749], ["N", 0.1667, 0.8333, 0.1749], ["N", 0.0, 0.0, 0.1749], ["N", 0.1667, 0.3333, 0.1749], ["N", 0.3333, 0.6667, 0.1749], ["N", 0.3333, 0.1667, 0.1749], ["N", 0.5, 0.5, 0.1749], ["N", 0.6667, 0.8333, 0.1749], ["N", 0.5, 0.0, 0.1749], ["N", 0.6667, 0.3333, 0.1749], ["N", 0.8333, 0.6667, 0.1749], ["N", 0.8333, 0.1667, 0.1749], ["Ga", 0.0, 0.5, 0.2154], ["Ga", 0.1667, 0.8333, 0.2154], ["Ga", 0.0, 0.0, 0.2154], ["Ga", 0.1667, 0.3333, 0.2154], ["Ga", 0.3333, 0.6667, 0.2154], ["Ga", 0.3333, 0.1667, 0.2154], ["Ga", 0.5, 0.5, 0.2154], ["Ga", 0.6667, 0.8333, 0.2154], ["Ga", 0.5, 0.0, 0.2154], ["Ga", 0.6667, 0.3333, 0.2154], ["Ga", 0.8333, 0.6667, 0.2154], ["Ga", 0.8333, 0.1667, 0.2154], ["N", 0.1667, 0.6667, 0.2287], ["N", 0.3333, 1.0, 0.2287], ["N", 0.1667, 0.1667, 0.2287], ["N", 0.3333, 0.5, 0.2287], ["N", 0.5, 0.8333, 0.2287], ["N", 0.5, 0.3333, 0.2287], ["N", 0.6667, 0.6667, 0.2287], ["N", 0.8333, 1.0, 0.2287], ["N", 0.6667, 0.1667, 0.2287], ["N", 0.8333, 0.5, 0.2287], ["N", 0.0, 0.8333, 0.2287], ["N", 1.0, 0.3333, 0.2287], ["H", 0.3333, 1.0, 0.2499], ["H", 0.1667, 0.1667, 0.2499], ["H", 0.3333, 0.5, 0.2499], ["H", 0.5, 0.8333, 0.2499], ["H", 0.6667, 0.6667, 0.2499], ["H", 0.6667, 0.1667, 0.2499], ["H", 0.8333, 0.5, 0.2499], ["H", 0.0, 0.8333, 0.2499], ["H", 1.0, 0.3333, 0.2499], ["Ta", 0.4985, 0.3345, 0.941], ["Ga", 0.4994, 0.2628, 0.7502], ["O", 0.4286, 0.3318, 0.719], ["O", 0.9219, 0.0382, 0.7181], ["O", 0.6362, 0.7382, 0.7098], ["O", 0.1464, 0.3124, 0.7085], ["Ga", 0.2331, 0.4997, 0.698], ["Ga", 0.9343, 0.1175, 0.7549], ["O", 0.1146, 0.9918, 0.6673], ["O", 0.536, 0.2192, 0.9161], ["O", 0.1934, 0.1079, 0.87], ["O", 0.3369, 0.7169, 0.8651], ["O", 0.6505, 0.5313, 0.6734], ["O", 0.4985, 0.5194, 0.6201], ["Ga", 0.2194, 0.9527, 0.7457], ["O", 0.1368, 0.7996, 0.9612], ["Ga", 0.4912, 0.9439, 0.651], ["Ga", 0.8991, 0.4984, 0.8407], ["O", 0.5168, 0.5102, 0.9636], ["O", 0.0257, 0.4918, 0.962], ["O", 0.3273, 0.7942, 0.6623], ["Ga", 0.4281, 0.7472, 0.8299], ["Ga", 0.46, 0.4058, 0.6847], ["O", 0.6234, 0.2382, 0.7286], ["O", 0.4974, 0.0163, 0.962], ["O", 0.84, 0.8415, 0.6612], ["O", 0.9904, 0.6476, 0.8182], ["O", 0.7045, 0.84, 0.9572], ["O", 0.8286, 0.1626, 0.9633], ["O", 0.551, 0.8095, 0.7678], ["O", 0.6237, 0.5611, 0.8223], ["O", 0.1153, 0.2302, 0.7671], ["O", 0.306, 0.2741, 0.8254], ["O", 0.0055, 0.0054, 0.6208], ["Ga", 0.8056, 0.0203, 0.9379], ["O", 0.6691, 0.0137, 0.9152], ["Ga", 0.4683, 0.1858, 0.639], ["O", 0.1289, 0.7918, 0.6203], ["O", 0.6642, 0.9727, 0.6627], ["O", 0.9839, 0.1375, 0.9248], ["Ga", 0.0033, 0.8157, 0.6449], ["O", 0.1739, 0.0758, 0.7297], ["Ga", 0.9821, 0.3124, 0.9434], ["O", 0.007, 0.4771, 0.6204], ["Ga", 0.9478, 0.2018, 0.7012], ["O", 0.8268, 0.5264, 0.8754], ["O", 0.3908, 0.0548, 0.7621], ["Ta", 0.5308, 0.676, 0.7416], ["Ga", 0.3223, 0.8135, 0.7007], ["O", 0.2069, 0.3934, 0.8834], ["O", 0.4757, 0.3928, 0.8689], ["O", 0.3495, 0.5502, 0.8306], ["O", 0.8269, 0.6636, 0.6211], ["O", 0.3056, 0.6364, 0.6196], ["Ga", 0.2481, 0.2741, 0.7357], ["O", 0.0465, 0.5056, 0.8607], ["O", 0.6203, 0.0741, 0.7935], ["Ga", 0.026, 0.6697, 0.7054], ["Ga", 0.2843, 0.0908, 0.8387], ["Ga", 0.4236, 0.9819, 0.7935], ["O", 0.497, 0.9282, 0.7131], ["O", 0.1009, 0.8297, 0.7716], ["Ga", 0.1484, 0.6463, 0.6429], ["O", 0.1394, 0.317, 0.9625], ["O", 0.3435, 0.8127, 0.8082], ["Ga", 0.6351, 0.2372, 0.8089], ["Ga", 0.2433, 0.7938, 0.8821], ["O", 0.4468, 0.1148, 0.8227], ["Ga", 0.7251, 0.7528, 0.8395], ["Ga", 0.6604, 0.5229, 0.635], ["Ga", 0.7586, 0.7111, 0.69], ["O", 0.179, 0.8776, 0.8583], ["O", 0.6234, 0.8336, 0.8254], ["Ga", 0.6036, 0.1074, 0.7008], ["O", 0.826, 0.7281, 0.7904], ["Ga", 0.2885, 0.2902, 0.8834], ["O", 0.6257, 0.3452, 0.6221], ["Ga", 0.2164, 0.1959, 0.7923], ["Ga", 0.1691, 0.6592, 0.9462], ["Ga", 0.6713, 0.6587, 0.9463], ["Ga", 0.1821, 0.1425, 0.6417], ["Ga", 0.4427, 0.4502, 0.8343], ["O", 0.7961, 0.2326, 0.6926], ["O", 0.1415, 0.4773, 0.6615], ["O", 0.5013, 0.1021, 0.6695], ["O", 0.0225, 0.679, 0.6662], ["Ga", 0.677, 0.9412, 0.7917], ["O", 0.4983, 0.0335, 0.6188], ["O", 0.8432, 0.6933, 0.9607], ["O", 0.983, 0.8565, 0.9079], ["O", 0.3423, 0.2112, 0.9654], ["Ta", 0.8164, 0.9887, 0.6432], ["O", 0.5894, 0.5648, 0.7582], ["Ga", 0.3313, 0.5034, 0.6382], ["O", 0.31, 0.2669, 0.9203], ["O", 0.1889, 0.8546, 0.7138], ["Ta", 0.5259, 0.0458, 0.9248], ["O", 0.3617, 0.2831, 0.7679], ["O", 0.8896, 0.5262, 0.7249], ["O", 0.3041, 0.1224, 0.6171], ["O", 0.9057, 0.2531, 0.7399], ["O", 0.9221, 0.8519, 0.8418], ["O", 0.8554, 0.0054, 0.784], ["O", 0.3658, 0.9191, 0.9075], ["O", 0.3723, 0.2678, 0.6586], ["Ga", 0.2216, 0.5218, 0.86], ["Ta", 0.0058, 0.8095, 0.8043], ["Ga", 0.0091, 0.8377, 0.9438], ["O", 0.925, 0.7776, 0.7084], ["Ga", 0.1525, 0.1767, 0.9435], ["O", 0.1201, 0.6596, 0.9091], ["O", 0.7006, 0.8728, 0.6157], ["O", 0.9757, 0.1671, 0.6632], ["O", 0.6303, 0.3356, 0.9648], ["O", 0.385, 0.5182, 0.675], ["Ga", 0.6816, 0.5442, 0.7867], ["Ga", 0.8191, 0.3444, 0.7253], ["Ga", 0.0148, 0.3259, 0.6385], ["O", 0.6371, 0.3593, 0.7813], ["O", 0.0525, 0.0029, 0.9631], ["O", 0.1848, 0.6301, 0.7081], ["O", 0.183, 0.3216, 0.6222], ["O", 0.625, 0.5157, 0.9199], ["O", 0.3512, 0.55, 0.7316], ["O", 0.6689, 0.6918, 0.8741], ["Ga", 0.0384, 0.9707, 0.7031], ["O", 0.3304, 0.6862, 0.9604], ["O", 0.898, 0.3439, 0.9148], ["Ga", 0.044, 0.9158, 0.8732], ["Ga", 0.9606, 0.4966, 0.8952], ["Ga", 0.6595, 0.5286, 0.8819], ["O", 0.775, 0.3263, 0.8318], ["O", 0.8647, 0.1663, 0.6191], ["O", 0.152, 0.0192, 0.8096]]}, "definitions": "The barrier for holes is the channel's valence edge less the insulator's, and that for electrons is the insulator's conduction edge less the channel's. By our own rule, the glass's valence edge passes over one filled level for every 20 anions, which in oxides usually puts it 0.2 to 0.7 eV under the highest, and with nitrogen can put it further. Its conduction edge passes over up to as many empty levels that are spread over fewer than ten atoms.", "run_times": ["r²SCAN and HSE06 on the channel's crystal (4 atoms): 11 s on 16 vCPUs (Intel Xeon).", "melt, quench and vibrations of the glass with PET-MAD, 6 runs (120 atoms): 2,611 to 5,065 s each on 4 vCPUs (AMD EPYC).", "r²SCAN relaxation of the glass in the DFT code, 6 runs (120 atoms): 136 to 478 s each on 16 vCPUs (AMD EPYC, Intel Xeon).", "levels of the glass in the DFT code, once with HSE06 and twice with dielectric-dependent PBE0, 6 runs (120 atoms): 366 to 683 s each on 16 vCPUs (AMD EPYC).", "melt and quench of the insulator on the channel with PET-MAD, 10 runs (302 atoms): 941 to 3,780 s each on 16 vCPUs (AMD EPYC, Intel Xeon).", "r²SCAN relaxation of the stack in the DFT code, 10 runs (392 atoms): 426 to 1,623 s each on 16 vCPUs (AMD EPYC, Intel Xeon)."]}